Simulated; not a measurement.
{"formula": "Sr3Al3Ge2SbO14", "space_group": "P321", "property": "point defect", "of": {"defect": "N on O's site", "site": ["O", "6g", 0.1586, 0.6998, 0.334]}, "method": {"name": "HSE06 supercell at one k-point, with the atoms held where r²SCAN left them after a search in PBEsol, and corrected for its size, with a higher spin's energy counted from its closed shell's by a second code", "program": "VASP 6.6.1, with our DFT code for the band gap and the permittivities, our DFT code for the energy of a higher spin against its closed shell, and pydefect 0.10.1 for the correction", "known_error": "Only two deep acceptors' levels were checked, which were 0.06 and 0.13 eV deeper than measured. None of those checks against measurement had a state whose energy was counted from its closed shell's by a second code, as one is here."}, "notes": ["The remaining notes are on the crystal's structure and ground state.", "The gap in r²SCAN is typically 20 to 30% too narrow, by our tests."], "caution": "Some of these results are doubtful; see the notes after them.", "values": {"host_band_gap_eV": 5.47, "stable_charges": null, "transition_levels": [{"charges": "+3/+2", "above_valence_band_eV": null, "below_conduction_band_eV": null}, {"charges": "+2/+1", "above_valence_band_eV": null, "below_conduction_band_eV": null}, {"charges": "+1/0", "above_valence_band_eV": 1.48, "below_conduction_band_eV": 3.99}, {"charges": "0/-1", "above_valence_band_eV": 2.56, "below_conduction_band_eV": 2.9}]}, "structure": {"cell": {"a": 8.311, "c": 5.051}, "sites": [["Sr", "3e", 0.4259, 0, 0], ["Al", "3f", 0.7512, 0, 0.5], ["Ge", "2d", "1/3", "2/3", 0.4771], ["Sb", "1a", 0, 0, 0], ["O", "2d", "1/3", "2/3", 0.8167], ["O", "6g", 0.0968, 0.2195, 0.7633], ["O", "6g", 0.1586, 0.6998, 0.334]], "relaxed_in": "r²SCAN", "starting_structure": "a calculated one from the Materials Cloud three-dimensional crystals database, as copied in the data set Massive Atomic Diversity"}, "ground_state": {"method": "r²SCAN", "program": "our DFT code", "energy_above_hull_meV_per_atom": 0, "magnetic_order": "none"}, "notes_on_the_results": {"notes": ["Charges from +3 to −1 were calculated, in a supercell of 69 atoms whose images lie 9.7 Å apart. There, at one mean-value k-point, away from Γ, VASP relaxed 18 defect structures with PBEsol, and then, with r²SCAN, the best at each charge that the defect held. A relaxation stops, often at its first step in the second functional, once it is predicted to gain under 4 meV more in the first or 8 meV in the second, and that gain is counted. One that runs out of steps may have up to 50 meV left. The size correction (after Kumagai and Oba) uses a static permittivity of 9.5 to 12.5 by axis. Of three sites it is on the one that is lowest at a charge of −1, by 0.11 and 0.38 eV in PBEsol. Its other charges were started only there, and on another site its levels may differ.", "VASP then ran HSE06 on five of the defect's structures and on the perfect cell, with the atoms held. Those are the states that were stable in r²SCAN or might become so, and the hybrid hasn't tested any other charge. The valence-band top is the perfect cell's highest level, moved by r²SCAN's step from its k-point to the true top, and the gap of 5.5 eV is HSE06's by our DFT code. These values leave out spin–orbit coupling, which hardly changes the ground state's gap.", "The level (+1/0) lies 1.48 eV above the valence-band top and 3.99 eV below the conduction-band bottom. (0/−1) lies 2.56 eV above the valence-band top and 2.90 eV below the conduction-band bottom.", "At a charge of −1, it has 1 Ge at 1.76 Å, 1 Al at 1.79 Å and 1 Sr at 2.51 Å, where O had 1 Ge at 1.76 Å, 1 Al at 1.79 Å and 1 Sr at 2.60 Å. At a charge of 0, with one unpaired electron and 82% of the atoms' spin on one N, it has 1 Ge at 1.83 Å, 1 Al at 1.86 Å and 1 Sr at 2.59 Å, where O had 1 Ge at 1.76 Å, 1 Al at 1.79 Å and 1 Sr at 2.60 Å. At a charge of +1, it has 1 O at 1.56 Å, 1 Ge at 1.90 Å, 1 Al at 1.93 Å and 1 Sr at 2.64 Å, where O had 1 Ge at 1.76 Å, 1 Al at 1.79 Å and 1 Sr at 2.60 Å, and lies 0.6 Å off the site, and one O atom has moved 0.7 Å towards the defect's site. At a charge of +2, with one unpaired electron and 63% of the atoms' spin on one N, it has 1 O at 1.36 Å and 1 Al at 1.97 Å, where O had 1 Ge at 1.76 Å, 1 Al at 1.79 Å and 1 Sr at 2.60 Å (of which 1 Sr is now 2.93 Å away and 1 Ge is now 1.98 Å away), and lies 0.9 Å off the site, and one O atom has moved 1.3 Å off its site. At a charge of +3, with two unpaired electrons and 78% of the atoms' spin on one N and one O, it has 1 O at 1.27 Å, where O had 1 Ge at 1.76 Å, 1 Al at 1.79 Å and 1 Sr at 2.60 Å (of which 1 Sr is now 2.82 Å away, 1 Al is now 2.22 Å away and 1 Ge is now 2.10 Å away), and lies 0.8 Å off the site, and one O atom has moved 1.2 Å towards the defect's site.", "Where a closed shell's last filled and first empty orbitals lay close in energy and were at least partly localised, our DFT code relaxed it in r²SCAN both without spin and as a triplet. For the charge of +3, where they lay 0.68 eV apart, the triplet was then relaxed in VASP too, and there it lies 0.07 eV lower than the closed shell, and so takes its place. So the spin at +3 is unsure in r²SCAN. Our DFT code then ran HSE06 on both spins, each held at its own structure in r²SCAN. The higher spin's energy is VASP's for the closed shell plus our DFT code's difference, and its atoms' spins are our DFT code's, by Hirshfeld's partition. In HSE06 the triplet at +3 is 0.23 eV lower than the closed shell, and takes its place. No state with opposed spins and no net moment was sought.", "At a charge of +3, HSE06 leaves a force of 1.1 eV/Å, net of any in the perfect cell, on an atom, so that state might gain up to some tenths of an eV by relaxing.", "Each charge's spin was chosen at a k-point that splits degenerate levels, and in PBEsol unless another came close there or a triplet was run as above, so a higher one may be the true one. Only the nearest neighbours are listed, so longer bonds may be left out.", "The charge +1 came out stable by no more than this method's error, so it may not be stable at all. In the study in r²SCAN, the last hole at a charge of +3 is bound hardly more deeply, if at all, than one that traps itself in the perfect crystal, which gains 0.85 eV with its self-interaction avoided. So it may belong or pass to the host, and that charge may not be stable. HSE06 often makes so wide a gap too narrow, by a few tenths of an eV or, in the widest, by over 2 eV, so levels may lie further from one edge or both than is given, and one just inside the true gap may be missed.", "With two or more holes, this defect may have a lower structure than the search found, since the atoms around it can then bond or move in more ways than were tried. So the values that this is likeliest to change aren't given, and the others are for the structures that were found."]}, "run_times": {"this_property": ["Our DFT code, r²SCAN single point (23 atoms, 36 k-points): 21 s on 4 vCPUs (Intel Xeon Platinum 8259CL).", "Our DFT code, HSE06 single point with band energies (23 atoms, 36 k-points, bands at 2 k-points): 74 s on 16 vCPUs (AMD EPYC).", "Our DFT code, r²SCAN single point with band energies (23 atoms, 72 k-points, bands at 4 k-points): 18 s on 4 vCPUs (AMD EPYC).", "Our DFT code, r²SCAN DFPT Γ-point phonons, permittivity and Born charges with their ground state (23 atoms, 36 k-points, further k-points of its own for the field's response): 71 s on 16 vCPUs (AMD EPYC).", "pydefect, finite-size charge corrections, 26 runs: 2 to 4 s each on 4 vCPUs, summing to 73 s.", "Our DFT code, r²SCAN relaxation of a supercell's atoms, to compare its spins, 2 runs (69 atoms, 1 k-point): 1.8 min (4 steps) and 5.9 min (spin-polarised, 8 steps) on 4 vCPUs (Intel Xeon).", "Our DFT code, HSE06 single point of a supercell, to compare its spins, 2 runs (69 atoms, 1 k-point): 80 s and 4.0 min (spin-polarised) on 4 vCPUs (Intel Xeon).", "Its runs, timed or not, include those on the perfect crystal, and the semilocal search for the defect's structures."]}}